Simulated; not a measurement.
{"formula": "MgAlF5·2H2O", "space_group": "Imma", "property": "spin–orbit splittings at the band edges", "method": {"name": "r²SCAN with spin–orbit coupling", "program": "dft", "known_error": "In our tests on 11 semiconductors with no atom heavier than tellurium, r²SCAN's split-off energies were typically 5% under the measured ones (in Carrier and Wei, arXiv:cond-mat/0403409), while its gaps are usually too narrow, and its spin splittings have had only one test against measurement (Sakano et al., arXiv:1205.3005)."}, "notes": ["The bands, and so the gap, were made self-consistent with spin–orbit coupling, with no atom moved.", "The crystal has an inversion, which with time reversal keeps every level twofold, so no band's spins are split.", "Coordinates of k are in the reciprocal axes of the conventional cell.", "The remaining notes are on the crystal's structure and ground state.", "The gap in r²SCAN is typically 20 to 30% too narrow, by our tests."], "values": {"r²SCAN_gap_without_the_coupling_eV": 6.89, "r²SCAN_gap_with_the_coupling_eV": 6.89, "valence_top_at": "zone-boundary point k = (0, 1, 0)", "conduction_bottom_at": "Γ", "valence_spin_splitting_meV": 0, "valence_spin_splitting_coefficient_α_eV_Å": 0, "conduction_spin_splitting_meV": 0, "conduction_spin_splitting_coefficient_α_eV_Å": 0}, "structure": {"cell": {"a": 7.101, "b": 10.251, "c": 6.545}, "sites": [["Mg", "4a", 0, 0, 0], ["Al", "4c", 0.25, 0.25, 0.25], ["O", "8h", 0, 0.0722, 0.7062], ["H", "16j", 0.1081, 0.0927, 0.6216], ["F", "4e", 0, 0.25, 0.324], ["F", "16j", 0.2044, 0.1259, 0.0625]], "relaxed_in": "r²SCAN", "starting_structure": "a measured one from the Crystallography Open Database"}, "ground_state": {"method": "r²SCAN", "program": "dft", "energy_above_hull_meV_per_atom": 0, "magnetic_order": "none"}, "notes_on_the_results": {"notes": ["Without the coupling, neither edge is a threefold level that lies clear of the other bands, so no split-off energy is given."]}, "run_times": {"this_property": ["r²SCAN+SOC single point with band energies (26 atoms, 48 k-points, with a search for the band edges over many further k-points): 14 s on 16 vCPUs (AMD EPYC)."]}}